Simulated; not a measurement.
{"formula": "Li4Ta3NbO12", "space_group": "R3", "property": "electronic permittivity and Born charges", "method": {"name": "HSE06 perturbation theory, with the ions held, on the structure from r²SCAN", "program": "dft", "known_error": "In our tests of HSE06 on 19 crystals without moments, the electronic permittivity was typically 2% from the measured one, and at worst 35% too low."}, "notes": ["Those differ slightly, which adds to the error of any difference between the runs, and can by itself fail a check.", "The indices and the reflectance, at normal incidence, hold well below the gap and above the vibrations, and the polarisability is by Clausius and Mossotti's relation. A single permittivity is a mean over directions, and the single index and the reflectance follow from the mean electronic permittivity. The principal indices are listed lowest first, and the birefringence is their spread.", "Tensors have x along a and y in the plane of a and b, and a Born tensor is that of the atom at its site's listed position, with a row for each direction of the field. An element's sites are numbered in the structure's order.", "The structure's stability wasn't tested in HSE06.", "The values leave out spin–orbit coupling.", "The remaining notes are on the crystal's structure and ground state.", "In a wide-gap oxide of Ti, V, Nb, Ta, Mo or W, the gap in r²SCAN is typically 0 to 15% below the measured edge of absorption, by our tests."], "caution": "Some of these results are doubtful; see the notes after them.", "structure": {"cell": {"a": 5.136, "c": 27.638}, "sites": [["Li", "3a", 0, 0, 0], ["Li", "3a", 0, 0, 0.2489], ["Li", "3a", 0, 0, 0.4987], ["Li", "3a", 0, 0, 0.7482], ["Ta", "3a", 0, 0, 0.1405], ["Ta", "3a", 0, 0, 0.3905], ["Ta", "3a", 0, 0, 0.8904], ["Nb", "3a", 0, 0, 0.6402], ["O", "9b", 0.0459, 0.7025, 0.3567], ["O", "9b", 0.0469, 0.3439, 0.1067], ["O", "9b", 0.0469, 0.3436, 0.6066], ["O", "9b", 0.0471, 0.703, 0.8567]], "relaxed_in": "r²SCAN", "starting_structure": "an ordered model of a disordered alloy, made by putting other elements into a structure from the Materials Project or the Crystallography Open Database and relaxing it with the learned potential PET-OMat"}, "values": {"electronic_permittivity": 4.42, "refractive_index": 2.1, "principal_refractive_indices": [2.095, 2.105, 2.105], "birefringence": 0.011, "reflectance_below_the_gap": 0.126, "electronic_polarisability_Å3_per_formula_unit": 26.8, "electronic_permittivity_tensor": [[4.43, 0, 0], [0, 4.43, 0], [0, 0, 4.39]], "born_charges_e": [{"site": "Li1", "mean": 1.12, "tensor": [[1.19, -0.17, 0], [0.17, 1.19, 0], [0, 0, 0.98]]}, {"site": "Li2", "mean": 1.14, "tensor": [[1.18, 0.21, 0], [-0.21, 1.18, 0], [0, 0, 1.04]]}, {"site": "Li3", "mean": 1.14, "tensor": [[1.17, -0.17, 0], [0.17, 1.17, 0], [0, 0, 1.07]]}, {"site": "Li4", "mean": 1.13, "tensor": [[1.16, 0.17, 0], [-0.17, 1.16, 0], [0, 0, 1.06]]}, {"site": "Ta1", "mean": 7.03, "tensor": [[7.03, 1.32, 0], [-1.32, 7.03, 0], [0, 0, 7.02]]}, {"site": "Ta2", "mean": 7.07, "tensor": [[7.12, -1.38, 0], [1.38, 7.12, 0], [0, 0, 6.98]]}, {"site": "Ta3", "mean": 7.09, "tensor": [[7.16, -1.43, 0], [1.43, 7.16, 0], [0, 0, 6.94]]}, {"site": "Nb", "mean": 7.07, "tensor": [[7.2, 1.37, 0], [-1.37, 7.2, 0], [0, 0, 6.8]]}, {"site": "O1", "mean": -2.73, "tensor": [[-3.16, 1.12, 1.49], [1.05, -2.38, -0.98], [1.42, -0.98, -2.65]]}, {"site": "O2", "mean": -2.72, "tensor": [[-1.65, 0.2, -0.12], [0.24, -3.82, 1.72], [-0.16, 1.71, -2.7]]}, {"site": "O3", "mean": -2.74, "tensor": [[-1.64, 0.25, -0.15], [0.28, -3.99, 1.84], [-0.17, 1.71, -2.6]]}, {"site": "O4", "mean": -2.73, "tensor": [[-3.1, 1.07, 1.42], [1.02, -2.39, -0.96], [1.4, -0.99, -2.69]]}]}, "ground_state": {"method": "r²SCAN", "program": "dft", "energy_above_hull_meV_per_atom": 1, "magnetic_order": "none"}, "notes_on_the_results": {"notes": ["The field's k-mesh was a little too coarse. So HSE06's response is corrected by two thirds of the change that r²SCAN shows from that mesh to a converged one, since HSE06's electronic permittivity changed by about that share in our tests. Uncorrected, the mean electronic permittivity is 4.36."]}, "run_times": {"this_property": ["HSE06 single point (20 atoms, 16 k-points): 10 s on 16 vCPUs (AMD EPYC).", "HSE06 DFPT permittivity and Born charges with their ground state (20 atoms, 16 k-points): 2.7 min on 16 vCPUs (AMD EPYC).", "r²SCAN DFPT permittivity and Born charges with their ground state (20 atoms, 16 k-points): 28 s on 16 vCPUs (AMD EPYC).", "r²SCAN DFPT permittivity and Born charges with their ground state (20 atoms, 49 k-points, 49-point k-mesh for the density and further k-points of its own for the field's response): 16 s on 16 vCPUs (AMD EPYC).", "Together these used 58 vCPU-minutes."]}}